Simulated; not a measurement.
{"formula": "KGaPo2", "space_group": "I4/mcm", "property": "spin–orbit splittings at the band edges", "method": {"name": "r²SCAN with spin–orbit coupling", "program": "dft", "known_error": "In our tests on 11 semiconductors with no atom heavier than tellurium, r²SCAN's split-off energies were typically 5% under the measured ones (in Carrier and Wei, arXiv:cond-mat/0403409), while its gaps are usually too narrow, and its spin splittings have had only one test against measurement (Sakano et al., arXiv:1205.3005)."}, "notes": ["The bands, and so the gap, were made self-consistent with spin–orbit coupling, with no atom moved.", "The crystal has an inversion, which with time reversal keeps every level twofold, so no band's spins are split.", "The ground state's gap with the coupling is from another run, whose band edges were sought in another way.", "Coordinates of k are in the reciprocal axes of the conventional cell.", "The remaining notes are on the crystal's structure and ground state.", "Nearly all the compounds of Po from which the hull is built are copies of like elements' compounds, so a missing competing phase is likelier than usual.", "Without spin–orbit coupling, the gap in r²SCAN+rVV10 of a compound of Pb, Bi or Po can be far wider than the real one, as it is in PbTe and Bi₂Te₃.", "With spin–orbit coupling a gap in r²SCAN+rVV10 is usually too narrow, so it needn't be nearer the real one than the gap without."], "caution": "Some of these results are doubtful; see the notes after them.", "structure": {"cell": {"a": 8.704, "c": 7.127}, "sites": [["K", "4a", 0, 0, 0.25], ["Ga", "4b", 0, 0.5, 0.25], ["Po", "8h", 0.1705, 0.6705, 0]], "relaxed_in": "r²SCAN+rVV10", "starting_structure": "a guess, made by putting other elements into another crystal's structure, with its cell estimated from like compounds, by learned potentials and a fit to DFT's volumes"}, "values": {"r²SCAN_gap_without_the_coupling_eV": 0.52, "r²SCAN_gap_with_the_coupling_eV": 0.06, "valence_top_at": "Γ", "conduction_bottom_at": "zone-boundary point k = (1, 0, 0)", "valence_spin_splitting_meV": 0, "valence_spin_splitting_coefficient_α_eV_Å": 0, "conduction_spin_splitting_meV": 0, "conduction_spin_splitting_coefficient_α_eV_Å": 0}, "ground_state": {"method": "r²SCAN+rVV10", "program": "dft", "energy_above_hull_meV_per_atom": 0, "magnetic_order": "none"}, "notes_on_the_results": {"notes": ["In so narrow a gap the coupling may have inverted the bands, which this calculation doesn't check.", "Without the coupling, neither edge is a threefold level that lies clear of the other bands, so no split-off energy is given."]}, "run_times": {"this_property": ["r²SCAN single point, 2 runs (8 atoms): 6 s (32 k-points) and 9 s (144 k-points) on 4 vCPUs (AMD EPYC).", "r²SCAN single point with band energies, 3 runs (8 atoms, 5×5×5 k-mesh): from 10 s (bands at 7 k-points) to 15 s (bands at 10 k-points) on 4 vCPUs, summing to 39 s.", "r²SCAN+SOC single point with band energies (8 atoms, 63 k-points, with a search for the band edges over many further k-points): 1.7 min on 16 vCPUs (Intel Xeon).", "Together these used 31 vCPU-minutes."]}}